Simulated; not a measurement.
{"material": "amorphous Zr₀.₇Mg₀.₃O₁.₇ on monolayer WS₂", "family": "amorphous insulators on monolayer channels", "design": {"channel": "WS2", "host": "Zr", "guest": "Mg", "share": 0.3, "nitrogen": 0}, "what": "one cell of amorphous Zr₀.₇Mg₀.₃O₁.₇", "formula": "Mg12Zr28O68", "method": "Quenched from the melt with the learned potential PET-MAD, which also gave the vibrations, and relaxed with its cell in r²SCAN (our DFT code). The gap with vibrations is from one snapshot, so its difference from the gap at rest is noisy. A gap is at Γ. It passes over one filled level for every 20 anions, and up to as many empty ones that are spread over fewer than ten atoms. The optical permittivity is from r²SCAN in VASP.", "check_against_measurements": {"summary": "This method failed its check, against 20 barriers for holes by photoemission on MoS₂ and WS₂ of one or more layers. A change of insulator was 1.31 eV off (root mean square), where 0.5 was allowed and predicting no change gives 1.28. The values were 1.0 eV off, and the worst, one each of TiO₂ and ZnO, 2.5 eV. Three changes of channel on silica were 0.95 eV off, against 0.57. Six conduction edges by internal photoemission were from 0.4 eV too low to 1.4 eV too high. These figures are from before hydrogen was tethered to the anions in the melt. The channel's gap, which the barrier for electrons subtracts, is unchecked, as are the density, the permittivity and the bonds.", "properties": {}}, "caveats": ["By our own rule, a cell is partly crystallised if its cations' strongest Bragg peak is over half a perfect crystal's. Glassy ones have 0.15 to 0.4 of it, and some lie between.", "The hybrid's gaps of these glasses can miss those of real films by about 2 eV either way. Silica's is 9.9 eV against a measured 8.9 (Afanas'ev and Stesmans, 2000)."], "quench_ps": 13.8, "partly_crystallised": false, "density_g_cm3": 4.618, "optical_permittivity_zz": 3.996, "gap_ev": {"r2scan": 4.175, "hse06": 5.256, "dielectric_dependent_pbe0": 6.026, "dielectric_dependent_pbe0_with_vibrations": 5.757}, "cations": {"Mg": {"anions_around": 4.917, "median_bond_angstrom": 2.047}, "Zr": {"anions_around": 6.143, "median_bond_angstrom": 2.118}}, "largest_force_left_ev_angstrom": 0.043, "structure_from_learned_potential": {"lattice_angstrom": [[11.266, 0.0, 0.0], [0.0, 11.266, 0.0], [0.0, 0.0, 11.266]], "sites_fractional": [["O", 0.1876, 0.6046, 0.4967], ["Mg", 0.9311, 0.5914, 0.719], ["O", 0.5808, 0.0274, 0.8004], ["O", 0.3002, 0.3429, 0.4842], ["Zr", 0.6925, 0.6531, 0.8917], ["Mg", 0.7833, 0.8791, 0.0513], ["O", 0.7102, 0.8122, 0.2981], ["O", 0.2256, 0.1436, 0.4073], ["Mg", 0.2169, 0.959, 0.8472], ["O", 0.7964, 0.714, 0.725], ["O", 0.8837, 0.176, 0.5966], ["Zr", 0.6415, 0.5334, 0.4594], ["Zr", 0.9984, 0.3218, 0.6891], ["O", 0.1783, 0.7394, 0.1377], ["O", 0.1458, 0.9471, 0.5325], ["O", 0.7746, 0.3919, 0.4456], ["Zr", 0.0785, 0.8878, 0.1178], ["Zr", 0.526, 0.8445, 0.2238], ["O", 0.6941, 0.0543, 0.3668], ["O", 0.3601, 0.8541, 0.9029], ["O", 0.8535, 0.2993, 0.7837], ["O", 0.1919, 0.7144, 0.7571], ["O", 0.0373, 0.35, 0.3289], ["O", 0.6152, 0.5056, 0.7941], ["O", 0.987, 0.7438, 0.6227], ["Zr", 0.0856, 0.1736, 0.2823], ["Zr", 0.3624, 0.2845, 0.3189], ["O", 0.072, 0.5065, 0.0421], ["O", 0.0181, 0.6139, 0.3163], ["O", 0.5247, 0.4304, 0.546], ["O", 0.4899, 0.3734, 0.2063], ["O", 0.8346, 0.9656, 0.7065], ["O", 0.9371, 0.8223, 0.2348], ["Zr", 0.7794, 0.2083, 0.4302], ["Zr", 0.8223, 0.1813, 0.0774], ["Zr", 0.6968, 0.412, 0.1684], ["O", 0.8219, 0.6296, 0.4376], ["O", 0.9987, 0.2099, 0.1294], ["O", 0.4186, 0.2486, 0.6621], ["O", 0.233, 0.7957, 0.387], ["Zr", 0.753, 0.1404, 0.7401], ["O", 0.4333, 0.1108, 0.9964], ["Zr", 0.3765, 0.71, 0.783], ["Zr", 0.9285, 0.8359, 0.8203], ["O", 0.8014, 0.6865, 0.0696], ["O", 0.4686, 0.6161, 0.419], ["O", 0.8286, 0.0189, 0.1484], ["O", 0.1309, 0.9983, 0.2542], ["Zr", 0.9405, 0.4763, 0.4092], ["Mg", 0.5045, 0.7701, 0.5181], ["O", 0.2588, 0.2196, 0.19], ["Zr", 0.5546, 0.0406, 0.4871], ["Zr", 0.8372, 0.9557, 0.3156], ["Mg", 0.4639, 0.5515, 0.2439], ["O", 0.2993, 0.5061, 0.3039], ["O", 0.8263, 0.5291, 0.8549], ["Zr", 0.7964, 0.7722, 0.5564], ["Zr", 0.1685, 0.767, 0.5829], ["O", 0.3147, 0.6136, 0.9327], ["Zr", 0.9945, 0.0185, 0.6029], ["O", 0.6377, 0.8931, 0.5737], ["O", 0.6515, 0.2757, 0.0386], ["Zr", 0.2792, 0.1662, 0.5894], ["Zr", 0.7205, 0.3803, 0.893], ["O", 0.3702, 0.9473, 0.2059], ["O", 0.6225, 0.265, 0.7824], ["O", 0.8913, 0.9119, 0.4832], ["Zr", 0.1473, 0.5659, 0.8926], ["Mg", 0.9111, 0.5606, 0.0027], ["O", 0.4422, 0.7032, 0.1652], ["O", 0.6402, 0.67, 0.5633], ["Mg", 0.4764, 0.2815, 0.0503], ["O", 0.7526, 0.8336, 0.8916], ["O", 0.66, 0.1631, 0.566], ["O", 0.6059, 0.8999, 0.0802], ["Zr", 0.8294, 0.6761, 0.2474], ["Mg", 0.5083, 0.9472, 0.9496], ["Zr", 0.4513, 0.1575, 0.82], ["Mg", 0.6568, 0.8783, 0.7497], ["Mg", 0.2995, 0.0699, 0.1018], ["Zr", 0.4861, 0.4079, 0.7289], ["O", 0.2986, 0.0852, 0.7619], ["O", 0.3774, 0.0253, 0.538], ["O", 0.8483, 0.3741, 0.0383], ["O", 0.0607, 0.9495, 0.7582], ["Mg", 0.3267, 0.749, 0.0451], ["O", 0.6448, 0.5556, 0.2759], ["O", 0.3584, 0.7701, 0.613], ["Zr", 0.2922, 0.965, 0.3762], ["O", 0.1033, 0.1834, 0.6373], ["O", 0.9566, 0.8825, 0.9894], ["O", 0.5539, 0.7438, 0.8144], ["O", 0.1817, 0.9821, 0.0136], ["Mg", 0.9953, 0.3881, 0.1464], ["O", 0.7986, 0.121, 0.9134], ["O", 0.9318, 0.1159, 0.3714], ["O", 0.6523, 0.5123, 0.0173], ["O", 0.9611, 0.4635, 0.589], ["Zr", 0.1883, 0.6469, 0.2996], ["O", 0.364, 0.5348, 0.6916], ["O", 0.86, 0.492, 0.2268], ["Zr", 0.3455, 0.5152, 0.5067], ["O", 0.428, 0.3299, 0.8874], ["O", 0.4772, 0.8909, 0.3942], ["O", 0.7604, 0.2576, 0.2468], ["O", 0.0975, 0.4326, 0.7856], ["O", 0.9986, 0.6689, 0.8727], ["O", 0.4677, 0.1576, 0.3658]]}, "structure_after_r2scan": {"lattice_angstrom": [[11.061, 0.141, 0.069], [0.141, 11.395, 0.182], [0.069, 0.182, 11.228]], "sites_fractional": [["O", 0.1835, 0.6127, 0.4997], ["Mg", 0.933, 0.5804, 0.7173], ["O", 0.5851, 0.0266, 0.7949], ["O", 0.292, 0.3497, 0.4814], ["Zr", 0.6945, 0.6545, 0.8983], ["Mg", 0.7855, 0.9371, 0.0168], ["O", 0.7105, 0.8115, 0.2993], ["O", 0.2335, 0.1548, 0.3914], ["Mg", 0.2116, 0.9657, 0.845], ["O", 0.7912, 0.7133, 0.7259], ["O", 0.8753, 0.1826, 0.6058], ["Zr", 0.6378, 0.5336, 0.4564], ["Zr", 0.9927, 0.3138, 0.6973], ["O", 0.1731, 0.7545, 0.1398], ["O", 0.1386, 0.952, 0.5172], ["O", 0.7649, 0.3848, 0.4405], ["Zr", 0.0661, 0.904, 0.1153], ["Zr", 0.5283, 0.855, 0.2189], ["O", 0.6923, 0.0516, 0.3661], ["O", 0.348, 0.8521, 0.8987], ["O", 0.8557, 0.2815, 0.8086], ["O", 0.191, 0.7085, 0.7583], ["O", 0.0426, 0.3454, 0.3357], ["O", 0.5996, 0.5116, 0.8034], ["O", 0.9842, 0.7315, 0.6204], ["Zr", 0.0725, 0.1689, 0.2979], ["Zr", 0.3727, 0.2933, 0.318], ["O", 0.0818, 0.4998, 0.0383], ["O", 0.0169, 0.6032, 0.3116], ["O", 0.5191, 0.435, 0.5496], ["O", 0.5052, 0.3871, 0.2194], ["O", 0.8386, 0.9691, 0.7112], ["O", 0.9407, 0.8139, 0.2404], ["Zr", 0.7687, 0.204, 0.4378], ["Zr", 0.8307, 0.1907, 0.0826], ["Zr", 0.6942, 0.4125, 0.1741], ["O", 0.8194, 0.6208, 0.4357], ["O", 0.0114, 0.2173, 0.1363], ["O", 0.4115, 0.2573, 0.6632], ["O", 0.2328, 0.7988, 0.3886], ["Zr", 0.7501, 0.1357, 0.7531], ["O", 0.4344, 0.0978, 0.9867], ["Zr", 0.3785, 0.7099, 0.7844], ["Zr", 0.9356, 0.8226, 0.8124], ["O", 0.8085, 0.667, 0.0645], ["O", 0.4657, 0.6191, 0.4166], ["O", 0.8735, 0.0212, 0.1526], ["O", 0.134, 0.0054, 0.2533], ["Zr", 0.9375, 0.4695, 0.4099], ["Mg", 0.503, 0.767, 0.5143], ["O", 0.3166, 0.2315, 0.1662], ["Zr", 0.5531, 0.0335, 0.4908], ["Zr", 0.8348, 0.9454, 0.3158], ["Mg", 0.4661, 0.565, 0.2404], ["O", 0.298, 0.5182, 0.3006], ["O", 0.8218, 0.521, 0.8496], ["Zr", 0.7946, 0.759, 0.5519], ["Zr", 0.1659, 0.7732, 0.5851], ["O", 0.3201, 0.6112, 0.9352], ["Zr", 0.9861, 0.0214, 0.5933], ["O", 0.6394, 0.8831, 0.5732], ["O", 0.6498, 0.2776, 0.0435], ["Zr", 0.28, 0.1755, 0.5826], ["Zr", 0.7112, 0.3835, 0.8963], ["O", 0.3731, 0.9585, 0.207], ["O", 0.6216, 0.2682, 0.784], ["O", 0.8866, 0.9043, 0.4843], ["Zr", 0.1562, 0.557, 0.8845], ["Mg", 0.9163, 0.545, 0.9933], ["O", 0.4474, 0.7175, 0.1577], ["O", 0.6366, 0.6617, 0.5662], ["Mg", 0.4638, 0.2706, 0.0574], ["O", 0.7593, 0.8283, 0.8936], ["O", 0.6574, 0.1476, 0.5756], ["O", 0.6135, 0.917, 0.0778], ["Zr", 0.8302, 0.6703, 0.2384], ["Mg", 0.5061, 0.9338, 0.9394], ["Zr", 0.4486, 0.1572, 0.8185], ["Mg", 0.665, 0.8765, 0.7477], ["Mg", 0.2981, 0.0751, 0.0973], ["Zr", 0.4781, 0.4098, 0.7342], ["O", 0.2965, 0.0892, 0.757], ["O", 0.372, 0.029, 0.5336], ["O", 0.8514, 0.3728, 0.0409], ["O", 0.07, 0.9309, 0.7382], ["Mg", 0.3198, 0.7468, 0.0421], ["O", 0.6491, 0.5663, 0.2715], ["O", 0.3584, 0.7749, 0.615], ["Zr", 0.2876, 0.9654, 0.3751], ["O", 0.0999, 0.1824, 0.6294], ["O", 0.9638, 0.8821, 0.9744], ["O", 0.5524, 0.757, 0.8306], ["O", 0.174, 0.9976, 0.0108], ["Mg", 0.0059, 0.3901, 0.1534], ["O", 0.789, 0.0976, 0.9349], ["O", 0.9309, 0.1087, 0.3951], ["O", 0.6491, 0.511, 0.0218], ["O", 0.9461, 0.4517, 0.5927], ["Zr", 0.183, 0.6569, 0.2997], ["O", 0.3523, 0.5355, 0.6939], ["O", 0.8611, 0.483, 0.2323], ["Zr", 0.3401, 0.5162, 0.5062], ["O", 0.4203, 0.3251, 0.8905], ["O", 0.4776, 0.8931, 0.3936], ["O", 0.766, 0.2483, 0.2472], ["O", 0.0919, 0.4293, 0.7822], ["O", 0.9976, 0.6554, 0.8687], ["O", 0.4861, 0.1807, 0.3877]]}, "run_times": ["r²SCAN and HSE06 on the channel in our DFT code, 2 runs (3 to 12 atoms): 22 to 28 s each on 16 vCPUs (AMD EPYC, Intel Xeon).", "melt, quench and vibrations of the glass with PET-MAD, 6 runs (108 atoms): 1,157 to 1,258 s each on 4 vCPUs (Intel Xeon).", "r²SCAN relaxation of the glass in our DFT code, 6 runs (108 atoms): 94 to 515 s each on 16 vCPUs (AMD EPYC, Intel Xeon).", "levels of the glass in our DFT code, once with HSE06 and twice with dielectric-dependent PBE0, 6 runs (108 atoms): 250 to 481 s each on 16 vCPUs (AMD EPYC).", "melt and quench of the film with PET-MAD, 16 runs (128 atoms): 1,158 to 2,817 s each on 4 vCPUs (AMD EPYC, Intel Xeon).", "relaxation of the sheet on the film with PET-MAD and D3, 16 runs (164 atoms): 491 to 962 s each on 4 vCPUs (AMD EPYC).", "r²SCAN+rVV10 relaxation of the stack in our DFT code, 16 runs (164 atoms): 63 to 122 s each on 16 vCPUs (AMD EPYC)."]}